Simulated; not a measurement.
{"formula": "ZrTeS", "space_group": "Pm", "property": "Bader charges", "method": {"name": "r²SCAN+rVV10, with Bader's analysis of the density", "program": "our DFT code", "known_error": "In our tests on over 100 crystals, our DFT code's and VASP's mean charges of an element differed by 0.01 e in the median, and by about 0.3 e at most, in perchlorates, where our DFT code's match a calculation with all the electrons."}, "notes": ["Sites are numbered by element in the order of the structure's list, and are given only where an element's atoms differ by 0.05 e or more.", "A Bader charge is not an oxidation state: in a salt it's usually smaller, and in an alloy it also counts how the atoms share the space.", "Our own script averages the atoms' charges, and gives any maximum of the density on a bond between two like atoms of a non-metal or metalloid to those atoms.", "Electrons between the atoms, as in an electride, count as an atom's unless the density has a maximum there.", "The values leave out spin–orbit coupling."], "caution": "The crystal's structure or ground state is in some doubt; see the notes after the results.", "values": {"mean_charges_e": {"Zr": 1.8, "Te": -0.62, "S": -1.18}, "charges_of_unlike_sites_e": {"Te1": -0.51, "Te2": -0.72, "S1": -1.14, "S2": -1.22}, "mean_basin_volumes_Å3": {"Zr": 13.9, "Te": 35.5, "S": 26.0}}, "structure": {"cell": {"a": 6.621, "b": 3.428, "c": 6.828, "beta": 103.5}, "sites": [["Zr", "1a", 0, 0, 0], ["Zr", "1a", 0.4769, 0, 0.9999], ["Te", "1a", 0.6532, 0, 0.6384], ["Te", "1b", 0.1673, 0.5, 0.7103], ["S", "1b", 0.2842, 0.5, 0.1926], ["S", "1b", 0.7717, 0.5, 0.1372]], "relaxed_in": "r²SCAN+rVV10", "starting_structure": "a calculated one from the Alexandria database"}, "ground_state": {"method": "r²SCAN+rVV10", "program": "our DFT code", "energy_above_hull_meV_per_atom": 134, "magnetic_order": "none"}, "notes_on_the_results": {"notes": ["The remaining notes are on the crystal's structure and ground state.", "The crystal's relaxation began in space group P1 with 6 atoms in the primitive cell, and ended within 0.03 Å of the higher symmetry of space group Pm.", "Another structure of this formula, one built by analogy with a form of TiTeS, in space group P3m1, lies 127 meV per atom below the crystal."]}, "run_times": {"this_property": ["Our DFT code, r²SCAN+rVV10 single point with Bader charges (6 atoms, 576 k-points): 22 s on 16 vCPUs (Intel Xeon)."]}}